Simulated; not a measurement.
{"material": "amorphous La₀.₇Lu₀.₃O₁.₀₉N₀.₂₇ on GaN", "family": "amorphous insulators on GaN and silicon carbide", "design": {"channel": "GaN", "host": "La", "guest": "Lu", "share": 0.3, "nitrogen": 0.2}, "what": "one periodic stack of amorphous La₀.₇Lu₀.₃O₁.₀₉N₀.₂₇ and GaN(0001), with two interfaces", "formula": "Ga120La30Lu13H18N133O54", "method": "Quenched from the melt with the learned potential PET-MAD, and partly relaxed in r²SCAN with the channel's inner planes held. The barriers use this stack's line-up, HSE06 edges for the channel, and dielectric-dependent PBE0 edges for the vibrating glass. The channel is two mirrored halves, whose backs are capped with hydrogen and face each other across a gap.", "check_against_measurements": {"summary": "Barriers for holes were compared with 18 photoemission values from three groups, mostly of simple oxides on GaN. A change of insulator within one group's values was 0.63 eV off, against 1.03 eV for predicting no change, but among the metal oxides alone it was hardly better than predicting no change. Barriers for electrons failed the same check (1.6 eV off, no better than no change), and oxynitrides, the interface's own dipole and the other properties are unchecked.", "properties": {"barrier for holes": {"bar": "missed, with an error in a change of 0.63 eV, where 0.5 was allowed and predicting no change gives 1.03", "least_change_taken_as_resolved": "0.65 eV"}}, "failed": {"barrier for electrons": "an error in a change of 1.63 eV, against a bar of 0.50 and 1.60 for predicting no change"}}, "known_limit": "Against 12 measured cases on GaN and SiC, ten of this method's conduction edges were within about 0.8 eV, as often high as low. MgO's was about 3 eV too low, and that of an oxide of Al and Ti 1.5 eV too high. So a change in the barrier for electrons between insulators was no better than predicting none.", "caveats": ["By our own rule, a cell is partly crystallised if its cations' strongest Bragg peak is over half a perfect crystal's. Glassy ones have 0.15 to 0.4 of it, and some lie between.", "The hybrid's gaps of these glasses can miss those of real films by about 2 eV either way. Silica's is 9.9 eV against a measured 8.9 (Afanas'ev and Stesmans, 2000), and MgO's barriers on GaN are 2.3 eV for holes and 0.1 for electrons, against a measured 1.2 and 2.8 (Supardan and colleagues, 2019)."], "against_photoemission": "This very pair wasn't compared. In the check's La₂O₃ on GaN, the barrier for holes is 0.97 eV below one group's measured value. Nitrogen moves the valence edge, and this design may miss by another amount.", "quench_ps": 13.8, "partly_crystallised": false, "strongest_bragg_peak_of_the_cations": 0.301, "barriers_ev": {"electrons": 1.398, "holes": -1.052}, "r2scan_gap_at_one_k_point_ev": 1.043, "largest_force_left_ev_angstrom": 0.181, "structure_from_learned_potential": {"lattice_angstrom": [[9.567, 5.524, 0.0], [-9.567, 5.524, 0.0], [0.0, 0.0, 49.04]], "sites_fractional": [["Ga", 0.0003, 0.497, 0.575], ["Ga", 0.1614, 0.8266, 0.5729], ["Ga", 0.0013, 0.0011, 0.5722], ["Ga", 0.1701, 0.3353, 0.5734], ["Ga", 0.3361, 0.6731, 0.5706], ["Ga", 0.3302, 0.1652, 0.5711], ["Ga", 0.5003, 0.5025, 0.5619], ["Ga", 0.6655, 0.8354, 0.5713], ["Ga", 0.4981, 0.0036, 0.5725], ["Ga", 0.6639, 0.3416, 0.5702], ["Ga", 0.8332, 0.668, 0.574], ["Ga", 0.834, 0.1653, 0.5711], ["N", 0.1639, 0.6624, 0.5593], ["N", 0.3287, 0.997, 0.5594], ["N", 0.1651, 0.1688, 0.5592], ["N", 0.3317, 0.5015, 0.5587], ["N", 0.5017, 0.839, 0.5583], ["N", 0.4947, 0.3322, 0.5568], ["N", 0.6689, 0.6689, 0.5584], ["N", 0.8341, 0.9994, 0.5587], ["N", 0.6677, 0.1724, 0.5598], ["N", 0.8377, 0.5043, 0.5601], ["N", 0.9979, 0.8334, 0.5596], ["N", 0.0028, 0.3339, 0.56], ["Ga", 0.1652, 0.666, 0.5194], ["Ga", 0.3324, 0.9987, 0.5193], ["Ga", 0.166, 0.1669, 0.5192], ["Ga", 0.3299, 0.4997, 0.5178], ["Ga", 0.5004, 0.8346, 0.5188], ["Ga", 0.4993, 0.3306, 0.5171], ["Ga", 0.6705, 0.6699, 0.5179], ["Ga", 0.8342, 0.0004, 0.5189], ["Ga", 0.6668, 0.1668, 0.5193], ["Ga", 0.8354, 0.5015, 0.5197], ["Ga", 0.0002, 0.8336, 0.5196], ["Ga", 0.0004, 0.3341, 0.5197], ["N", 0.0, 0.5, 0.5061], ["N", 0.1667, 0.8333, 0.5061], ["N", 0.0, 0.0, 0.5061], ["N", 0.1667, 0.3333, 0.5061], ["N", 0.3333, 0.6667, 0.5061], ["N", 0.3333, 0.1667, 0.5061], ["N", 0.5, 0.5, 0.5061], ["N", 0.6667, 0.8333, 0.5061], ["N", 0.5, 0.0, 0.5061], ["N", 0.6667, 0.3333, 0.5061], ["N", 0.8333, 0.6667, 0.5061], ["N", 0.8333, 0.1667, 0.5061], ["Ga", 0.0, 0.5, 0.4662], ["Ga", 0.1667, 0.8333, 0.4662], ["Ga", 0.0, 0.0, 0.4662], ["Ga", 0.1667, 0.3333, 0.4662], ["Ga", 0.3333, 0.6667, 0.4662], ["Ga", 0.3333, 0.1667, 0.4662], ["Ga", 0.5, 0.5, 0.4662], ["Ga", 0.6667, 0.8333, 0.4662], ["Ga", 0.5, 0.0, 0.4662], ["Ga", 0.6667, 0.3333, 0.4662], ["Ga", 0.8333, 0.6667, 0.4662], ["Ga", 0.8333, 0.1667, 0.4662], ["N", 0.1667, 0.6667, 0.4532], ["N", 0.3333, 1.0, 0.4532], ["N", 0.1667, 0.1667, 0.4532], ["N", 0.3333, 0.5, 0.4532], ["N", 0.5, 0.8333, 0.4532], ["N", 0.5, 0.3333, 0.4532], ["N", 0.6667, 0.6667, 0.4532], ["N", 0.8333, 1.0, 0.4532], ["N", 0.6667, 0.1667, 0.4532], ["N", 0.8333, 0.5, 0.4532], ["N", 0.0, 0.8333, 0.4532], ["N", 1.0, 0.3333, 0.4532], ["Ga", 0.1667, 0.6667, 0.4133], ["Ga", 0.3333, 1.0, 0.4133], ["Ga", 0.1667, 0.1667, 0.4133], ["Ga", 0.3333, 0.5, 0.4133], ["Ga", 0.5, 0.8333, 0.4133], ["Ga", 0.5, 0.3333, 0.4133], ["Ga", 0.6667, 0.6667, 0.4133], ["Ga", 0.8333, 1.0, 0.4133], ["Ga", 0.6667, 0.1667, 0.4133], ["Ga", 0.8333, 0.5, 0.4133], ["Ga", 0.0, 0.8333, 0.4133], ["Ga", 1.0, 0.3333, 0.4133], ["N", 0.0, 0.5, 0.4002], ["N", 0.1667, 0.8333, 0.4002], ["N", 0.0, 0.0, 0.4002], ["N", 0.1667, 0.3333, 0.4002], ["N", 0.3333, 0.6667, 0.4002], ["N", 0.3333, 0.1667, 0.4002], ["N", 0.5, 0.5, 0.4002], ["N", 0.6667, 0.8333, 0.4002], ["N", 0.5, 0.0, 0.4002], ["N", 0.6667, 0.3333, 0.4002], ["N", 0.8333, 0.6667, 0.4002], ["N", 0.8333, 0.1667, 0.4002], ["Ga", 0.0, 0.5, 0.3603], ["Ga", 0.1667, 0.8333, 0.3603], ["Ga", 0.0, 0.0, 0.3603], ["Ga", 0.1667, 0.3333, 0.3603], ["Ga", 0.3333, 0.6667, 0.3603], ["Ga", 0.3333, 0.1667, 0.3603], ["Ga", 0.5, 0.5, 0.3603], ["Ga", 0.6667, 0.8333, 0.3603], ["Ga", 0.5, 0.0, 0.3603], ["Ga", 0.6667, 0.3333, 0.3603], ["Ga", 0.8333, 0.6667, 0.3603], ["Ga", 0.8333, 0.1667, 0.3603], ["N", 0.1667, 0.6667, 0.3472], ["N", 0.3333, 1.0, 0.3472], ["N", 0.1667, 0.1667, 0.3472], ["N", 0.3333, 0.5, 0.3472], ["N", 0.5, 0.8333, 0.3472], ["N", 0.5, 0.3333, 0.3472], ["N", 0.6667, 0.6667, 0.3472], ["N", 0.8333, 1.0, 0.3472], ["N", 0.6667, 0.1667, 0.3472], ["N", 0.8333, 0.5, 0.3472], ["N", 0.0, 0.8333, 0.3472], ["N", 1.0, 0.3333, 0.3472], ["H", 0.3333, 1.0, 0.3264], ["H", 0.1667, 0.1667, 0.3264], ["H", 0.3333, 0.5, 0.3264], ["H", 0.5, 0.8333, 0.3264], ["H", 0.6667, 0.6667, 0.3264], ["H", 0.6667, 0.1667, 0.3264], ["H", 0.8333, 0.5, 0.3264], ["H", 0.0, 0.8333, 0.3264], ["H", 1.0, 0.3333, 0.3264], ["Ga", 0.0061, 0.4895, 0.9947], ["Ga", 0.1742, 0.8339, 0.0016], ["Ga", 0.0013, 0.9953, 0.0012], ["Ga", 0.1685, 0.3356, 0.009], ["Ga", 0.3345, 0.6707, 0.0073], ["Ga", 0.336, 0.1851, 0.0011], ["Ga", 0.4886, 0.4759, 0.9992], ["Ga", 0.6519, 0.8159, 0.0004], ["Ga", 0.5015, 0.0151, 0.9973], ["Ga", 0.676, 0.3376, 0.0006], ["Ga", 0.8309, 0.6632, 0.994], ["Ga", 0.8329, 0.1546, 0.0009], ["N", 0.1632, 0.6599, 0.0131], ["N", 0.3347, 0.0107, 0.0125], ["N", 0.1631, 0.1649, 0.0152], ["N", 0.3374, 0.5044, 0.0143], ["N", 0.4977, 0.8423, 0.0128], ["N", 0.5103, 0.3306, 0.016], ["N", 0.6578, 0.6506, 0.0115], ["N", 0.827, 0.9836, 0.0129], ["N", 0.672, 0.1669, 0.0127], ["N", 0.8458, 0.5049, 0.0105], ["N", 0.0016, 0.8284, 0.0121], ["N", 0.996, 0.3256, 0.0145], ["Ga", 0.1633, 0.6648, 0.0535], ["Ga", 0.3345, 0.0019, 0.0526], ["Ga", 0.1661, 0.1638, 0.0548], ["Ga", 0.3364, 0.5014, 0.0551], ["Ga", 0.5022, 0.8374, 0.0535], ["Ga", 0.502, 0.3332, 0.0543], ["Ga", 0.6669, 0.6637, 0.0518], ["Ga", 0.8328, 0.9979, 0.053], ["Ga", 0.6668, 0.1671, 0.0526], ["Ga", 0.8357, 0.5021, 0.0511], ["Ga", 0.9988, 0.8312, 0.0522], ["Ga", 0.9968, 0.3331, 0.054], ["N", 0.0, 0.5, 0.066], ["N", 0.1667, 0.8333, 0.066], ["N", 0.0, 0.0, 0.066], ["N", 0.1667, 0.3333, 0.066], ["N", 0.3333, 0.6667, 0.066], ["N", 0.3333, 0.1667, 0.066], ["N", 0.5, 0.5, 0.066], ["N", 0.6667, 0.8333, 0.066], ["N", 0.5, 0.0, 0.066], ["N", 0.6667, 0.3333, 0.066], ["N", 0.8333, 0.6667, 0.066], ["N", 0.8333, 0.1667, 0.066], ["Ga", 0.0, 0.5, 0.1059], ["Ga", 0.1667, 0.8333, 0.1059], ["Ga", 0.0, 0.0, 0.1059], ["Ga", 0.1667, 0.3333, 0.1059], ["Ga", 0.3333, 0.6667, 0.1059], ["Ga", 0.3333, 0.1667, 0.1059], ["Ga", 0.5, 0.5, 0.1059], ["Ga", 0.6667, 0.8333, 0.1059], ["Ga", 0.5, 0.0, 0.1059], ["Ga", 0.6667, 0.3333, 0.1059], ["Ga", 0.8333, 0.6667, 0.1059], ["Ga", 0.8333, 0.1667, 0.1059], ["N", 0.1667, 0.6667, 0.119], ["N", 0.3333, 1.0, 0.119], ["N", 0.1667, 0.1667, 0.119], ["N", 0.3333, 0.5, 0.119], ["N", 0.5, 0.8333, 0.119], ["N", 0.5, 0.3333, 0.119], ["N", 0.6667, 0.6667, 0.119], ["N", 0.8333, 1.0, 0.119], ["N", 0.6667, 0.1667, 0.119], ["N", 0.8333, 0.5, 0.119], ["N", 0.0, 0.8333, 0.119], ["N", 1.0, 0.3333, 0.119], ["Ga", 0.1667, 0.6667, 0.1589], ["Ga", 0.3333, 1.0, 0.1589], ["Ga", 0.1667, 0.1667, 0.1589], ["Ga", 0.3333, 0.5, 0.1589], ["Ga", 0.5, 0.8333, 0.1589], ["Ga", 0.5, 0.3333, 0.1589], ["Ga", 0.6667, 0.6667, 0.1589], ["Ga", 0.8333, 1.0, 0.1589], ["Ga", 0.6667, 0.1667, 0.1589], ["Ga", 0.8333, 0.5, 0.1589], ["Ga", 0.0, 0.8333, 0.1589], ["Ga", 1.0, 0.3333, 0.1589], ["N", 0.0, 0.5, 0.1719], ["N", 0.1667, 0.8333, 0.1719], ["N", 0.0, 0.0, 0.1719], ["N", 0.1667, 0.3333, 0.1719], ["N", 0.3333, 0.6667, 0.1719], ["N", 0.3333, 0.1667, 0.1719], ["N", 0.5, 0.5, 0.1719], ["N", 0.6667, 0.8333, 0.1719], ["N", 0.5, 0.0, 0.1719], ["N", 0.6667, 0.3333, 0.1719], ["N", 0.8333, 0.6667, 0.1719], ["N", 0.8333, 0.1667, 0.1719], ["Ga", 0.0, 0.5, 0.2118], ["Ga", 0.1667, 0.8333, 0.2118], ["Ga", 0.0, 0.0, 0.2118], ["Ga", 0.1667, 0.3333, 0.2118], ["Ga", 0.3333, 0.6667, 0.2118], ["Ga", 0.3333, 0.1667, 0.2118], ["Ga", 0.5, 0.5, 0.2118], ["Ga", 0.6667, 0.8333, 0.2118], ["Ga", 0.5, 0.0, 0.2118], ["Ga", 0.6667, 0.3333, 0.2118], ["Ga", 0.8333, 0.6667, 0.2118], ["Ga", 0.8333, 0.1667, 0.2118], ["N", 0.1667, 0.6667, 0.2249], ["N", 0.3333, 1.0, 0.2249], ["N", 0.1667, 0.1667, 0.2249], ["N", 0.3333, 0.5, 0.2249], ["N", 0.5, 0.8333, 0.2249], ["N", 0.5, 0.3333, 0.2249], ["N", 0.6667, 0.6667, 0.2249], ["N", 0.8333, 1.0, 0.2249], ["N", 0.6667, 0.1667, 0.2249], ["N", 0.8333, 0.5, 0.2249], ["N", 0.0, 0.8333, 0.2249], ["N", 1.0, 0.3333, 0.2249], ["H", 0.3333, 1.0, 0.2457], ["H", 0.1667, 0.1667, 0.2457], ["H", 0.3333, 0.5, 0.2457], ["H", 0.5, 0.8333, 0.2457], ["H", 0.6667, 0.6667, 0.2457], ["H", 0.6667, 0.1667, 0.2457], ["H", 0.8333, 0.5, 0.2457], ["H", 0.0, 0.8333, 0.2457], ["H", 1.0, 0.3333, 0.2457], ["Lu", 0.4744, 0.2571, 0.9434], ["Lu", 0.2345, 0.0518, 0.7535], ["O", 0.8361, 0.1554, 0.6091], ["O", 0.3511, 0.2138, 0.6635], ["La", 0.4713, 0.5937, 0.9309], ["O", 0.6342, 0.3653, 0.6065], ["O", 0.9963, 0.4695, 0.8139], ["O", 0.4611, 0.3927, 0.713], ["La", 0.7985, 0.9163, 0.9408], ["La", 0.9752, 0.3303, 0.7382], ["La", 0.4326, 0.9711, 0.8213], ["O", 0.5962, 0.7774, 0.9644], ["Lu", 0.0062, 0.1808, 0.6306], ["La", 0.0927, 0.3293, 0.8109], ["La", 0.5382, 0.2417, 0.6949], ["O", 0.7339, 0.2, 0.7242], ["N", 0.7662, 0.7678, 0.7218], ["O", 0.7964, 0.5815, 0.8591], ["Lu", 0.6195, 0.8001, 0.7475], ["O", 0.9021, 0.2108, 0.7815], ["O", 0.1811, 0.6697, 0.662], ["O", 0.3828, 0.741, 0.9181], ["O", 0.6727, 0.3493, 0.9629], ["O", 0.1369, 0.497, 0.8679], ["La", 0.963, 0.6342, 0.6426], ["O", 0.2704, 0.7086, 0.8236], ["O", 0.5575, 0.9061, 0.7777], ["O", 0.2574, 0.2033, 0.7873], ["Lu", 0.0462, 0.8476, 0.9449], ["N", 0.364, 0.3287, 0.9707], ["O", 0.9646, 0.895, 0.9079], ["O", 0.4531, 0.6256, 0.7318], ["La", 0.4683, 0.3909, 0.6306], ["O", 0.1396, 0.803, 0.6101], ["N", 0.5913, 0.8828, 0.844], ["N", 0.3743, 0.5541, 0.6656], ["O", 0.0038, 0.4802, 0.6133], ["N", 0.4401, 0.4732, 0.8384], ["Lu", 0.2105, 0.5382, 0.6336], ["La", 0.0197, 0.615, 0.8492], ["Lu", 0.3582, 0.9087, 0.9324], ["La", 0.2234, 0.3046, 0.688], ["La", 0.4032, 0.3156, 0.8741], ["N", 0.0406, 0.4394, 0.9592], ["N", 0.2457, 0.4048, 0.912], ["O", 0.9316, 0.1737, 0.8443], ["Lu", 0.4566, 0.2864, 0.8067], ["N", 0.8379, 0.7029, 0.9563], ["O", 0.5047, 0.0187, 0.6099], ["Lu", 0.1597, 0.9739, 0.8872], ["Lu", 0.8356, 0.8464, 0.6331], ["O", 0.8701, 0.8874, 0.8359], ["O", 0.1521, 0.8675, 0.8515], ["La", 0.7813, 0.3681, 0.7902], ["O", 0.9177, 0.1604, 0.9095], ["O", 0.3541, 0.6775, 0.6077], ["O", 0.6501, 0.446, 0.6643], ["La", 0.3148, 0.6748, 0.6993], ["Lu", 0.5608, 0.0614, 0.7509], ["La", 0.7562, 0.9912, 0.8057], ["La", 0.5189, 0.8502, 0.637], ["O", 0.1841, 0.4606, 0.7724], ["N", 0.5645, 0.1658, 0.7916], ["O", 0.177, 0.4565, 0.7141], ["O", 0.7523, 0.8031, 0.7824], ["O", 0.1629, 0.1558, 0.8708], ["Lu", 0.7253, 0.0446, 0.6906], ["La", 0.6934, 0.6403, 0.823], ["O", 0.3318, 0.1818, 0.6082], ["N", 0.5921, 0.0832, 0.6661], ["O", 0.502, 0.0599, 0.9605], ["O", 0.5504, 0.4237, 0.9147], ["O", 0.0084, 0.0114, 0.6112], ["La", 0.3907, 0.6521, 0.8543], ["O", 0.1883, 0.3496, 0.6127], ["O", 0.3447, 0.088, 0.9146], ["O", 0.1482, 0.7965, 0.9114], ["La", 0.8094, 0.2869, 0.9369], ["N", 0.639, 0.4749, 0.7882], ["La", 0.2311, 0.9933, 0.6368], ["O", 0.0377, 0.0204, 0.9635], ["La", 0.8482, 0.6806, 0.7572], ["O", 0.8222, 0.6753, 0.6116], ["O", 0.9422, 0.5101, 0.7547], ["O", 0.413, 0.1624, 0.8426], ["La", 0.3492, 0.4116, 0.752], ["O", 0.843, 0.1306, 0.964], ["La", 0.9733, 0.941, 0.7017], ["La", 0.1151, 0.2613, 0.9468], ["O", 0.4064, 0.0857, 0.7307], ["O", 0.0571, 0.8684, 0.7407], ["La", 0.0844, 0.945, 0.8161], ["O", 0.5643, 0.9101, 0.7195], ["N", 0.9687, 0.1602, 0.6747], ["O", 0.8984, 0.4718, 0.9067], ["O", 0.2085, 0.8291, 0.9648], ["La", 0.1392, 0.5746, 0.9164], ["La", 0.6953, 0.2263, 0.6293], ["La", 0.6012, 0.6101, 0.6901], ["O", 0.7008, 0.855, 0.6657], ["La", 0.152, 0.6669, 0.7826], ["O", 0.6629, 0.7495, 0.9044], ["La", 0.7905, 0.9516, 0.8721], ["La", 0.7847, 0.6039, 0.9061], ["N", 0.0004, 0.8485, 0.6608], ["Lu", 0.0692, 0.2803, 0.8791], ["O", 0.2492, 0.9212, 0.7879], ["O", 0.6669, 0.8292, 0.6084], ["O", 0.9708, 0.7093, 0.804], ["O", 0.1701, 0.1822, 0.7297]]}, "structure_after_r2scan": {"lattice_angstrom": [[9.567, 5.524, 0.0], [-9.567, 5.524, 0.0], [0.0, 0.0, 49.04]], "sites_fractional": [["Ga", 0.9997, 0.4965, 0.5749], ["Ga", 0.1604, 0.8263, 0.5731], ["Ga", 0.9993, 0.0001, 0.5722], ["Ga", 0.17, 0.3352, 0.5726], ["Ga", 0.3358, 0.6733, 0.5708], ["Ga", 0.3284, 0.163, 0.5718], ["Ga", 0.5002, 0.5022, 0.5628], ["Ga", 0.6657, 0.8363, 0.5721], ["Ga", 0.497, 0.0027, 0.5728], ["Ga", 0.6628, 0.3408, 0.5705], ["Ga", 0.8327, 0.6683, 0.5747], ["Ga", 0.8306, 0.1654, 0.5706], ["N", 0.1635, 0.6622, 0.5591], ["N", 0.3278, 0.9961, 0.5592], ["N", 0.1645, 0.1677, 0.5589], ["N", 0.3324, 0.5024, 0.5583], ["N", 0.502, 0.839, 0.5584], ["N", 0.4928, 0.3312, 0.5569], ["N", 0.6683, 0.6691, 0.5587], ["N", 0.8331, 0.9998, 0.5584], ["N", 0.6649, 0.1718, 0.5591], ["N", 0.8367, 0.5043, 0.56], ["N", 0.9969, 0.8331, 0.5594], ["N", 0.0017, 0.3333, 0.5594], ["Ga", 0.1652, 0.666, 0.5197], ["Ga", 0.3324, 0.9986, 0.5197], ["Ga", 0.166, 0.1666, 0.5194], ["Ga", 0.3304, 0.5, 0.5181], ["Ga", 0.5007, 0.8349, 0.5192], ["Ga", 0.4989, 0.3306, 0.5176], ["Ga", 0.6704, 0.67, 0.5185], ["Ga", 0.834, 0.0002, 0.5192], ["Ga", 0.6661, 0.1667, 0.5194], ["Ga", 0.8355, 0.5019, 0.5201], ["Ga", 1.0, 0.8335, 0.5199], ["Ga", 0.0003, 0.3341, 0.5197], ["N", 0.0, 0.5, 0.5061], ["N", 0.1667, 0.8333, 0.5061], ["N", 0.0, 0.0, 0.5061], ["N", 0.1667, 0.3333, 0.5061], ["N", 0.3333, 0.6667, 0.5061], ["N", 0.3333, 0.1667, 0.5061], ["N", 0.5, 0.5, 0.5061], ["N", 0.6667, 0.8333, 0.5061], ["N", 0.5, 0.0, 0.5061], ["N", 0.6667, 0.3333, 0.5061], ["N", 0.8333, 0.6667, 0.5061], ["N", 0.8333, 0.1667, 0.5061], ["Ga", 0.0, 0.5, 0.4662], ["Ga", 0.1667, 0.8333, 0.4662], ["Ga", 0.0, 0.0, 0.4662], ["Ga", 0.1667, 0.3333, 0.4662], ["Ga", 0.3333, 0.6667, 0.4662], ["Ga", 0.3333, 0.1667, 0.4662], ["Ga", 0.5, 0.5, 0.4662], ["Ga", 0.6667, 0.8333, 0.4662], ["Ga", 0.5, 0.0, 0.4662], ["Ga", 0.6667, 0.3333, 0.4662], ["Ga", 0.8333, 0.6667, 0.4662], ["Ga", 0.8333, 0.1667, 0.4662], ["N", 0.1667, 0.6667, 0.4532], ["N", 0.3333, 1.0, 0.4532], ["N", 0.1667, 0.1667, 0.4532], ["N", 0.3333, 0.5, 0.4532], ["N", 0.5, 0.8333, 0.4532], ["N", 0.5, 0.3333, 0.4532], ["N", 0.6667, 0.6667, 0.4532], ["N", 0.8333, 1.0, 0.4532], ["N", 0.6667, 0.1667, 0.4532], ["N", 0.8333, 0.5, 0.4532], ["N", 0.0, 0.8333, 0.4532], ["N", 1.0, 0.3333, 0.4532], ["Ga", 0.1667, 0.6667, 0.4133], ["Ga", 0.3333, 1.0, 0.4133], ["Ga", 0.1667, 0.1667, 0.4133], ["Ga", 0.3333, 0.5, 0.4133], ["Ga", 0.5, 0.8333, 0.4133], ["Ga", 0.5, 0.3333, 0.4133], ["Ga", 0.6667, 0.6667, 0.4133], ["Ga", 0.8333, 1.0, 0.4133], ["Ga", 0.6667, 0.1667, 0.4133], ["Ga", 0.8333, 0.5, 0.4133], ["Ga", 0.0, 0.8333, 0.4133], ["Ga", 1.0, 0.3333, 0.4133], ["N", 0.0, 0.5, 0.4002], ["N", 0.1667, 0.8333, 0.4002], ["N", 0.0, 0.0, 0.4002], ["N", 0.1667, 0.3333, 0.4002], ["N", 0.3333, 0.6667, 0.4002], ["N", 0.3333, 0.1667, 0.4002], ["N", 0.5, 0.5, 0.4002], ["N", 0.6667, 0.8333, 0.4002], ["N", 0.5, 0.0, 0.4002], ["N", 0.6667, 0.3333, 0.4002], ["N", 0.8333, 0.6667, 0.4002], ["N", 0.8333, 0.1667, 0.4002], ["Ga", 0.0, 0.5, 0.3603], ["Ga", 0.1667, 0.8333, 0.3603], ["Ga", 0.0, 0.0, 0.3603], ["Ga", 0.1667, 0.3333, 0.3603], ["Ga", 0.3333, 0.6667, 0.3603], ["Ga", 0.3333, 0.1667, 0.3603], ["Ga", 0.5, 0.5, 0.3603], ["Ga", 0.6667, 0.8333, 0.3603], ["Ga", 0.5, 0.0, 0.3603], ["Ga", 0.6667, 0.3333, 0.3603], ["Ga", 0.8333, 0.6667, 0.3603], ["Ga", 0.8333, 0.1667, 0.3603], ["N", 0.1667, 0.6667, 0.3472], ["N", 0.3333, 1.0, 0.3472], ["N", 0.1667, 0.1667, 0.3472], ["N", 0.3333, 0.5, 0.3472], ["N", 0.5, 0.8333, 0.3472], ["N", 0.5, 0.3333, 0.3472], ["N", 0.6667, 0.6667, 0.3472], ["N", 0.8333, 1.0, 0.3472], ["N", 0.6667, 0.1667, 0.3472], ["N", 0.8333, 0.5, 0.3472], ["N", 0.0, 0.8333, 0.3472], ["N", 1.0, 0.3333, 0.3472], ["H", 0.3333, 1.0, 0.3264], ["H", 0.1667, 0.1667, 0.3264], ["H", 0.3333, 0.5, 0.3264], ["H", 0.5, 0.8333, 0.3264], ["H", 0.6667, 0.6667, 0.3264], ["H", 0.6667, 0.1667, 0.3264], ["H", 0.8333, 0.5, 0.3264], ["H", 0.0, 0.8333, 0.3264], ["H", 1.0, 0.3333, 0.3264], ["Ga", 0.0052, 0.49, 0.9955], ["Ga", 0.1748, 0.8341, 0.0007], ["Ga", 0.0029, 0.9972, 0.0012], ["Ga", 0.1687, 0.337, 0.0079], ["Ga", 0.3351, 0.672, 0.0066], ["Ga", 0.3363, 0.1863, 0.0007], ["Ga", 0.4887, 0.4772, 0.9991], ["Ga", 0.6521, 0.8174, 0.0005], ["Ga", 0.502, 0.0162, 0.997], ["Ga", 0.6748, 0.3384, 0.0006], ["Ga", 0.8314, 0.6654, 0.9936], ["Ga", 0.8329, 0.1557, 0.0008], ["N", 0.1642, 0.6618, 0.0133], ["N", 0.3346, 0.0107, 0.0121], ["N", 0.1643, 0.1669, 0.0152], ["N", 0.3374, 0.5056, 0.0143], ["N", 0.498, 0.8437, 0.013], ["N", 0.5097, 0.3315, 0.016], ["N", 0.6582, 0.6521, 0.0116], ["N", 0.8276, 0.9846, 0.013], ["N", 0.6719, 0.168, 0.0128], ["N", 0.8448, 0.5059, 0.0109], ["N", 0.0033, 0.83, 0.0121], ["N", 0.996, 0.3253, 0.0148], ["Ga", 0.1636, 0.6652, 0.0532], ["Ga", 0.3343, 0.002, 0.0521], ["Ga", 0.1662, 0.1645, 0.0545], ["Ga", 0.3361, 0.5015, 0.0547], ["Ga", 0.502, 0.8375, 0.0533], ["Ga", 0.502, 0.3333, 0.0542], ["Ga", 0.6669, 0.6636, 0.0516], ["Ga", 0.8328, 0.9979, 0.0527], ["Ga", 0.6668, 0.1672, 0.0524], ["Ga", 0.8355, 0.5023, 0.051], ["Ga", 0.9992, 0.8313, 0.0519], ["Ga", 0.997, 0.3328, 0.0539], ["N", 0.0, 0.5, 0.066], ["N", 0.1667, 0.8333, 0.066], ["N", 0.0, 0.0, 0.066], ["N", 0.1667, 0.3333, 0.066], ["N", 0.3333, 0.6667, 0.066], ["N", 0.3333, 0.1667, 0.066], ["N", 0.5, 0.5, 0.066], ["N", 0.6667, 0.8333, 0.066], ["N", 0.5, 0.0, 0.066], ["N", 0.6667, 0.3333, 0.066], ["N", 0.8333, 0.6667, 0.066], ["N", 0.8333, 0.1667, 0.066], ["Ga", 0.0, 0.5, 0.1059], ["Ga", 0.1667, 0.8333, 0.1059], ["Ga", 0.0, 0.0, 0.1059], ["Ga", 0.1667, 0.3333, 0.1059], ["Ga", 0.3333, 0.6667, 0.1059], ["Ga", 0.3333, 0.1667, 0.1059], ["Ga", 0.5, 0.5, 0.1059], ["Ga", 0.6667, 0.8333, 0.1059], ["Ga", 0.5, 0.0, 0.1059], ["Ga", 0.6667, 0.3333, 0.1059], ["Ga", 0.8333, 0.6667, 0.1059], ["Ga", 0.8333, 0.1667, 0.1059], ["N", 0.1667, 0.6667, 0.119], ["N", 0.3333, 1.0, 0.119], ["N", 0.1667, 0.1667, 0.119], ["N", 0.3333, 0.5, 0.119], ["N", 0.5, 0.8333, 0.119], ["N", 0.5, 0.3333, 0.119], ["N", 0.6667, 0.6667, 0.119], ["N", 0.8333, 1.0, 0.119], ["N", 0.6667, 0.1667, 0.119], ["N", 0.8333, 0.5, 0.119], ["N", 0.0, 0.8333, 0.119], ["N", 1.0, 0.3333, 0.119], ["Ga", 0.1667, 0.6667, 0.1589], ["Ga", 0.3333, 1.0, 0.1589], ["Ga", 0.1667, 0.1667, 0.1589], ["Ga", 0.3333, 0.5, 0.1589], ["Ga", 0.5, 0.8333, 0.1589], ["Ga", 0.5, 0.3333, 0.1589], ["Ga", 0.6667, 0.6667, 0.1589], ["Ga", 0.8333, 1.0, 0.1589], ["Ga", 0.6667, 0.1667, 0.1589], ["Ga", 0.8333, 0.5, 0.1589], ["Ga", 0.0, 0.8333, 0.1589], ["Ga", 1.0, 0.3333, 0.1589], ["N", 0.0, 0.5, 0.1719], ["N", 0.1667, 0.8333, 0.1719], ["N", 0.0, 0.0, 0.1719], ["N", 0.1667, 0.3333, 0.1719], ["N", 0.3333, 0.6667, 0.1719], ["N", 0.3333, 0.1667, 0.1719], ["N", 0.5, 0.5, 0.1719], ["N", 0.6667, 0.8333, 0.1719], ["N", 0.5, 0.0, 0.1719], ["N", 0.6667, 0.3333, 0.1719], ["N", 0.8333, 0.6667, 0.1719], ["N", 0.8333, 0.1667, 0.1719], ["Ga", 0.0, 0.5, 0.2118], ["Ga", 0.1667, 0.8333, 0.2118], ["Ga", 0.0, 0.0, 0.2118], ["Ga", 0.1667, 0.3333, 0.2118], ["Ga", 0.3333, 0.6667, 0.2118], ["Ga", 0.3333, 0.1667, 0.2118], ["Ga", 0.5, 0.5, 0.2118], ["Ga", 0.6667, 0.8333, 0.2118], ["Ga", 0.5, 0.0, 0.2118], ["Ga", 0.6667, 0.3333, 0.2118], ["Ga", 0.8333, 0.6667, 0.2118], ["Ga", 0.8333, 0.1667, 0.2118], ["N", 0.1667, 0.6667, 0.2249], ["N", 0.3333, 1.0, 0.2249], ["N", 0.1667, 0.1667, 0.2249], ["N", 0.3333, 0.5, 0.2249], ["N", 0.5, 0.8333, 0.2249], ["N", 0.5, 0.3333, 0.2249], ["N", 0.6667, 0.6667, 0.2249], ["N", 0.8333, 1.0, 0.2249], ["N", 0.6667, 0.1667, 0.2249], ["N", 0.8333, 0.5, 0.2249], ["N", 0.0, 0.8333, 0.2249], ["N", 1.0, 0.3333, 0.2249], ["H", 0.3333, 1.0, 0.2457], ["H", 0.1667, 0.1667, 0.2457], ["H", 0.3333, 0.5, 0.2457], ["H", 0.5, 0.8333, 0.2457], ["H", 0.6667, 0.6667, 0.2457], ["H", 0.6667, 0.1667, 0.2457], ["H", 0.8333, 0.5, 0.2457], ["H", 0.0, 0.8333, 0.2457], ["H", 1.0, 0.3333, 0.2457], ["Lu", 0.4765, 0.2682, 0.9429], ["Lu", 0.2388, 0.042, 0.7522], ["O", 0.8262, 0.158, 0.6079], ["O", 0.3486, 0.2006, 0.6637], ["La", 0.4711, 0.5991, 0.9309], ["O", 0.632, 0.3655, 0.6061], ["O", 0.034, 0.4913, 0.8173], ["O", 0.4568, 0.3802, 0.7126], ["La", 0.7975, 0.9194, 0.9409], ["La", 0.9648, 0.3342, 0.7417], ["La", 0.4411, 0.984, 0.8234], ["O", 0.5938, 0.7793, 0.9648], ["Lu", 0.002, 0.1849, 0.6275], ["La", 0.115, 0.3404, 0.8122], ["La", 0.5374, 0.2325, 0.6961], ["O", 0.7385, 0.2086, 0.7213], ["N", 0.7612, 0.7398, 0.7233], ["O", 0.805, 0.5851, 0.8588], ["Lu", 0.6196, 0.7877, 0.7493], ["O", 0.9158, 0.2197, 0.7834], ["O", 0.1729, 0.6618, 0.6614], ["O", 0.3871, 0.7544, 0.9165], ["O", 0.671, 0.3519, 0.9632], ["O", 0.1475, 0.5271, 0.8728], ["La", 0.9501, 0.6223, 0.6434], ["O", 0.2845, 0.7356, 0.8273], ["O", 0.5518, 0.8955, 0.7785], ["O", 0.268, 0.2108, 0.7835], ["Lu", 0.0461, 0.8529, 0.9445], ["N", 0.3634, 0.3323, 0.971], ["O", 0.9672, 0.9111, 0.9084], ["O", 0.4512, 0.622, 0.7296], ["La", 0.4601, 0.3781, 0.6322], ["O", 0.1373, 0.8001, 0.6096], ["N", 0.6055, 0.9152, 0.8459], ["N", 0.3597, 0.5367, 0.665], ["O", 0.0018, 0.4777, 0.6126], ["N", 0.4503, 0.5154, 0.8441], ["Lu", 0.2097, 0.5358, 0.6329], ["La", 0.0462, 0.6464, 0.8513], ["Lu", 0.3597, 0.92, 0.9311], ["La", 0.2045, 0.2803, 0.6869], ["La", 0.4178, 0.3356, 0.8717], ["N", 0.0423, 0.4412, 0.9608], ["N", 0.2458, 0.4182, 0.9147], ["O", 0.9416, 0.1993, 0.8454], ["Lu", 0.4736, 0.2801, 0.8011], ["N", 0.8394, 0.7095, 0.9563], ["O", 0.5012, 0.0148, 0.6099], ["Lu", 0.1644, 0.9958, 0.8872], ["Lu", 0.8384, 0.8511, 0.6351], ["O", 0.8766, 0.9035, 0.8366], ["O", 0.1708, 0.9012, 0.8511], ["La", 0.802, 0.3809, 0.8009], ["O", 0.9263, 0.183, 0.9097], ["O", 0.3552, 0.678, 0.6074], ["O", 0.6526, 0.43, 0.6634], ["La", 0.3013, 0.6516, 0.699], ["Lu", 0.5764, 0.0636, 0.7518], ["La", 0.7572, 0.9997, 0.8057], ["La", 0.518, 0.8487, 0.6383], ["O", 0.1943, 0.4734, 0.7733], ["N", 0.5921, 0.1731, 0.7913], ["O", 0.1682, 0.4329, 0.7152], ["O", 0.7643, 0.8106, 0.7833], ["O", 0.1738, 0.1812, 0.8705], ["Lu", 0.7345, 0.0493, 0.6901], ["La", 0.6916, 0.6493, 0.8254], ["O", 0.3269, 0.1704, 0.6086], ["N", 0.5867, 0.0705, 0.666], ["O", 0.5007, 0.0627, 0.9604], ["O", 0.555, 0.4345, 0.9147], ["O", 0.0029, 0.0114, 0.6103], ["La", 0.4065, 0.6873, 0.8609], ["O", 0.1924, 0.3512, 0.6108], ["O", 0.3497, 0.1009, 0.9141], ["O", 0.1499, 0.8102, 0.9097], ["La", 0.8121, 0.2931, 0.9372], ["N", 0.656, 0.4818, 0.7922], ["La", 0.2286, 0.9799, 0.6389], ["O", 0.0402, 0.0236, 0.964], ["La", 0.8483, 0.6692, 0.7606], ["O", 0.8214, 0.6787, 0.6118], ["O", 0.9409, 0.5066, 0.7609], ["O", 0.4408, 0.1949, 0.8402], ["La", 0.3306, 0.4004, 0.7492], ["O", 0.8389, 0.1309, 0.9641], ["La", 0.9652, 0.9174, 0.7042], ["La", 0.1168, 0.2653, 0.9466], ["O", 0.413, 0.0698, 0.7311], ["O", 0.0626, 0.8537, 0.7407], ["La", 0.0857, 0.954, 0.8146], ["O", 0.6071, 0.925, 0.7224], ["N", 0.9607, 0.1461, 0.6701], ["O", 0.8999, 0.4835, 0.9093], ["O", 0.2069, 0.8258, 0.9637], ["La", 0.1392, 0.588, 0.9201], ["La", 0.6863, 0.2237, 0.6309], ["La", 0.598, 0.5997, 0.6912], ["O", 0.6938, 0.8443, 0.6668], ["La", 0.1702, 0.6788, 0.7851], ["O", 0.6635, 0.7589, 0.9046], ["La", 0.8065, 0.9805, 0.8721], ["La", 0.786, 0.6135, 0.9047], ["N", 0.9972, 0.8369, 0.6613], ["Lu", 0.0816, 0.3087, 0.8801], ["O", 0.2614, 0.9366, 0.7883], ["O", 0.6708, 0.8353, 0.6089], ["O", 0.9871, 0.7189, 0.8059], ["O", 0.1584, 0.1533, 0.7268]]}, "definitions": "The barrier for holes is the channel's valence edge less the insulator's, and that for electrons is the insulator's conduction edge less the channel's. By our own rule, the glass's valence edge passes over one filled level for every 20 anions, which in oxides usually puts it 0.2 to 0.7 eV under the highest, and with nitrogen can put it further. Its conduction edge passes over up to as many empty levels that are spread over fewer than ten atoms.", "run_times": ["r²SCAN and HSE06 on the channel's crystal (4 atoms): 11 s on 16 vCPUs (Intel Xeon).", "melt, quench and vibrations of the glass with PET-MAD, 6 runs (95 atoms): 1,279 to 1,989 s each on 4 vCPUs (AMD EPYC).", "r²SCAN relaxation of the glass in the DFT code, 6 runs (95 atoms): 435 to 1,860 s each on 16 vCPUs (Intel Xeon).", "levels of the glass in the DFT code, once with HSE06 and twice with dielectric-dependent PBE0, 6 runs (95 atoms): 845 to 1,136 s each on 16 vCPUs (Intel Xeon).", "melt and quench of the insulator on the channel with PET-MAD, 10 runs (278 atoms): 510 to 1,710 s each on 16 vCPUs (AMD EPYC, Intel Xeon).", "r²SCAN relaxation of the stack in the DFT code, 10 runs (368 atoms): 792 to 2,317 s each on 16 vCPUs (Intel Xeon)."]}